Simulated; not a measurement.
{"formula": "VW2Al", "space_group": "Ama2", "property": "optical response and colour of a metal", "method": {"name": "r²SCAN", "program": "dft", "known_error": "In our tests on 21 metals, its reflectance near 633 nm missed the measured one by 4 percentage points in the median, but by 19 to 28 in copper, TiN and AuAl₂, and in an earlier test by 38 in VN."}, "notes": ["The spectrum is that of independent particles, without local fields or spin–orbit coupling. The free electrons' damping isn't calculated, but taken as 0.1 eV. The transitions between bands are smeared by 0.1 eV, and their lifetimes, which would smooth peaks and dips, are left out.", "A reflectance is a flat surface's at normal incidence, and the colour is that of its mirror reflection in daylight. They and ε are means over polarisations. The film is free-standing and has that mean ε, and the sunlight is AM1.5G. The sphere is far smaller than the wavelength, and a value for a range is a mean over photon energy.", "The lowest plasmon is taken as the first energy at which ε₁ rises through zero with an ε₂ under 2, or under 5 if that zero is sharp. The strongest peak of energy loss can lie far higher. Over 8 eV ε₁ often grazes zero, so the plasmon can be many eV wide, and another zero could have counted. Its energy hasn't been tested against measurement."], "values": {"unscreened_plasma_energy_of_free_electrons_eV": 2.24, "polarisation_of_plasmon_and_onset": "none, as they are those of the mean ε", "lowest_plasmon_eV": 21.74, "interband_onset_eV": null, "reflectance_percent": {"450 nm": 56, "550 nm": 56, "633 nm": 57, "650 nm": 58}, "permittivity_at_633_nm": {"ε1": 5.1, "ε2": 29}, "interband_ε2": {"0.5 eV": 84, "0.75 eV": 61, "1 eV": 49, "1.25 eV": 42, "1.5 eV": 38, "2 eV": 28, "3 eV": 24, "5 eV": 13}, "colour_CIELAB": {"L*": 80, "a*": 1, "b*": 0, "C*": 1}, "sunlight_absorbed_by_an_opaque_piece_percent": 40, "daylight_through_a_10_nm_film_percent": 15, "width_of_hyperbolic_range_eV": 0.0, "absorption_of_a_small_sphere_in_water_um2_per_um3": {"400 to 700 nm": 9.5, "700 to 1350 nm": 3.4}, "mean_interband_ε2_from_800_to_2500_nm": 52}, "structure": {"cell": {"a": 4.975, "b": 6.877, "c": 6.906}, "sites": [["V", "4b", 0.25, 0.1275, 0], ["W", "4a", 0, 0, 0.3818], ["W", "4b", 0.25, 0.3757, 0.2517], ["Al", "4b", 0.25, 0.2576, 0.6281]], "relaxed_in": "r²SCAN", "starting_structure": "a calculated one from the Open Quantum Materials Database"}, "ground_state": {"method": "r²SCAN", "program": "dft", "energy_above_hull_meV_per_atom": 18, "magnetic_order": "none"}, "notes_on_the_results": {"notes": ["The free electrons' plasma energy is 2.24 eV (2.3 along a, 2.2 along b and 2.2 along c). The mean ε₁ first rises through zero at 0.13 eV, but with an ε₂ of 320 that is too damped to count as a plasmon. The lowest zero that is sharp, or has little loss, is the plasmon at 21.74 eV.", "The mean ε₂ of the transitions between bands is already over 1 at 0.3 eV, the lowest energy that is looked at, so no onset is given. A clear window, in which it stays under 1 just above the plasmon, is looked for only where the plasmon lies under 5 eV.", "At 633 nm, depending on the polarisation, it reflects 56% along a, 57% along b and 59% along c, a contrast of 3 points.", "The absorption of a small sphere of it in water has no strong, clear peak between 0.5 and 5 eV, but rises to 41 μm² per μm³ by 5 eV. The sphere's plasmon needs ε₁ near −3.5 and a small ε₂.", "From 3.24 eV to 3.68 eV, ε₁ is negative for one polarisation and positive for another, and that is the widest of several such stretches. But to count as hyperbolic it has to be larger in size than ε₂ in both, and no such range is 0.05 eV wide. Within that stretch it comes nearest at 3.48 eV, where ε is −2.6 + 19i along a, −0.08 + 19i along b and 1.3 + 19i along c."]}, "run_times": {"this_property": ["r²SCAN single point with independent-particle optics (8 atoms, 500 k-points, 113 bands, k·p interpolation between the k-points): 2.3 min on 4 vCPUs (AMD EPYC)."]}}